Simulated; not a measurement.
{"subject": "Diffusion of one Co adatom on Cu(110) under 3% of biaxial tension", "series": ["Adatoms on Cu(110) under 3% of biaxial tension, in which the adatom changes", "Co adatoms on Cu(110), under strain, in which the biaxial strain changes"], "substrate": "The cell has Cu₈₄ and one adatom, in 10.37 × 11.00 Å at 90°, and is 23.1 Å high. It was cut from the fcc crystal (a = 3.561 Å in r²SCAN+rVV10), with close-packed rows along x, and its lowest 36 atoms are held. The clean slab was relaxed in each semilocal method, also from one random shake, which found nothing lower by over 0.02 eV. No other reconstruction was tried, whatever the real face does.", "method": {"r²SCAN+rVV10": "Plane-wave PAW in the DFT code, with a cutoff of 510 eV (the middle of a smooth one), 3 × 3 k-points centred on Γ, Gaussian smearing of 0.15 eV extrapolated to zero, and a dipole correction. Spin is collinear, with a free moment. Each site and saddle is converged to 0.03 eV/Å on DFT's own forces, and each saddle's DFT curvature along its path is negative or nearly zero, unless a doubt says otherwise. Forces had an SCF tolerance of 1e-6 eV an atom, which is looser than the default. Each energy had the default, and the program's search for lower electronic states.", "PBEsol": "Converged in the same way at its own lattice constant (+0.1%), with a cutoff of 420 eV. Its points began at r²SCAN+rVV10's, and it had no search of its own for other sites or paths.", "RPBE": "Converged in the same way at its own lattice constant (+3.2%), with a cutoff of 420 eV. Its points began at r²SCAN+rVV10's, and it had no search of its own for other sites or paths.", "search": "The learned potential PET-OMat-S v1.0.0, corrected to this case's 23 r²SCAN+rVV10 points, proposed the structures. From 7 unlike places it found 2 sites and traced 4 paths between sites, and 2 exchanges with one surface atom, of which DFT followed the lowest if it came within about 0.6 eV of the hops. Every energy here is DFT's, but which sites a saddle joins, and the stability of each point in other directions, rest on that corrected potential.", "left_out": "The energies have no zero-point or thermal part, and no spin–orbit coupling. The cell is neutral, and the surface has no defects but those named."}, "known_errors": ["No measurement on a strained, capped, alloyed or partly covered metal was compared. Against 87 measured barriers on flat faces, mostly of metals, r²SCAN+rVV10's median error is 26% (0.08 eV), more often too high than too low, which misses our mark of 20%. Between cases that share an adatom or a substrate and differ by over 0.1 eV, it has the right order in 169 of 186 pairs, with a mean error of 47% of the mean difference. The measurements have errors too, and those of different laboratories sometimes differ severalfold. On the 67 that all three have, the median errors are 25% in r²SCAN+rVV10, 26% in PBEsol and 19% in RPBE.", "Against 26 measured adsorption energies of metal atoms, nearly all on metals, r²SCAN+rVV10's median error is 26% (0.53 eV; always guessing the measured median gives 15%), and it binds too strongly in 21. That misses our mark of 10%.", "A harder search from other starts, begun on another potential, was made for 24 random cases of this sort. It changed none of 31 barriers by over 0.03 eV, and 2 more had a value in only one of the searches. Rearranged structures are only met by chance, and it met one over 0.1 eV below the usual search's lowest in 1 of those cases. In one its lowest site was 1.6 eV (20%) higher.", "In 15 random cases on flat metals, two more layers with a finer k-mesh and more vacuum changed barriers by a mean of 0.01 eV (2% of their mean size) and at most 0.03 eV, and adsorption energies by a mean of 0.04 eV (1% or less of their mean size) and at most 0.14 eV. In 1 case the larger cell gave no barrier. In one more the two cells' lowest sites were unlike structures, 2.8 eV apart.", "In 11 random cases on flat metals, a wider cell changed barriers by a mean of 0.01 eV (3% of their mean size) and at most 0.07 eV, and adsorption energies by a mean of 0.04 eV (1% of their mean size) and at most 0.11 eV. In one more the two cells' lowest sites were unlike structures, 1.1 eV apart."], "meanings": "An adsorption energy is from the clean slab and the free atom, and is negative where the atom binds. A barrier for hopping is the highest saddle on the lowest route that was found from the adatom's lowest site to a copy of it, less that site's energy. A structure counts as rearranged, and not as a site, if an atom of the slab has left its place, or if the adatom lies over 2 Å below where it would touch the slab from above (by covalent radii). In an exchange the adatom takes a surface atom's place, and that atom becomes the adatom. Its barrier also counts from the lowest site.", "doubts": ["Some of these results are doubtful; see the notes after them."], "energies_eV": {"barrier for hopping, in the easiest direction": {"r²SCAN+rVV10": 0.322, "PBEsol": 0.315, "RPBE": 0.28}, "barrier for hopping, in any other direction": {"r²SCAN+rVV10": 1.411, "PBEsol": 1.566, "RPBE": 1.235}, "barrier for exchange with a surface atom": {"r²SCAN+rVV10": 0.367, "PBEsol": 0.374, "RPBE": 0.307}, "adsorption energy": {"r²SCAN+rVV10": -3.811, "PBEsol": -4.149, "RPBE": -3.019}, "adsorption energy in the rearranged structure": {"r²SCAN+rVV10": -3.886}}, "agreement_between_methods": ["The barrier for hopping spans 0.042 eV among these 3 methods, or 14% of their mean size.", "The adsorption energy spans 1.130 eV among these 3 methods, or 31% of their mean size.", "Of the easiest hop and exchange, the easiest hop is lower in r²SCAN+rVV10, PBEsol and RPBE.", "They agree on the sign of each energy that more than one of them gives."], "rates_per_second": {"about": "At 25, 100, 250 and 400 °C, for crossing one copy of that saddle from the site that its barrier counts from, by transition-state theory with no tunnelling or recrossing. Every method takes r²SCAN+rVV10's prefactors, which treat the adatom alone, on a held slab, as a quantum harmonic oscillator. The prefactors haven't been checked against measurements, and an error of 0.1 eV in a barrier changes a rate 49-fold at 25 °C and 5.6-fold at 400 °C.", "hopping, in the easiest direction": {"prefactor": "2.3e12, 2.3e12, 2.3e12, 2.3e12 (from vibrations of 2.6, 4.7 and 5.9 THz at the site, and 5.3 and 5.7 THz across the saddle)", "r²SCAN+rVV10": "8.4e6, 1.0e8, 1.8e9, 9.0e9", "PBEsol": "1.1e7, 1.3e8, 2.1e9, 1.0e10", "RPBE": "4.3e7, 3.8e8, 4.7e9, 1.9e10", "fastest_over_slowest": "5.1, 3.7, 2.5, 2.1"}, "hopping, in any other direction": {"prefactor": "3.1e12, 3.0e12, 3.0e12, 3.0e12 (from vibrations of 2.6, 4.7 and 5.9 THz at the site, and 4.3 and 5.4 THz across the saddle)", "r²SCAN+rVV10": "4.3e-12, 2.7e-7, 7.7e-2, 8.2e1", "PBEsol": "1.0e-14, 2.1e-9, 2.5e-3, 5.7e0", "RPBE": "4.1e-9, 6.3e-5, 3.8e0, 1.7e3", "fastest_over_slowest": "3.9e5, 3.0e4, 1.5e3, 3.0e2"}, "exchange with a surface atom": {"prefactor": "2.3e12, 2.3e12, 2.3e12, 2.3e12 (assumed to be that for hopping in the easiest direction, so these rates may be tenfold off or more)", "r²SCAN+rVV10": "1.5e6, 2.6e7, 6.8e8, 4.2e9", "PBEsol": "1.1e6, 2.1e7, 5.8e8, 3.7e9", "RPBE": "1.5e7, 1.7e8, 2.6e9, 1.2e10", "fastest_over_slowest": "14, 8, 4.4, 3.2"}}, "routes_in_r²SCAN+rVV10": {"barrier for hopping, in the easiest direction": "The route runs along the close-packed rows. On the corrected potential the route has 1 move, of 2.6 Å, and advances by (-2.6, 0.0) Å.", "barrier for hopping, in any other direction": "The route runs across the close-packed rows. On the corrected potential the route has 3 moves, of 1.5, 2.3 and 1.5 Å, and advances by (0.0, -3.7) Å.", "barrier for exchange with a surface atom": "On the corrected potential the Cu atom that is pushed out ends 4.5 Å from where the adatom was, across the close-packed rows."}, "sites_and_saddles_in_r²SCAN+rVV10": {"lowest site": {"place": "a hollow of the trough", "nearest_neighbours_A": "1 Cu at 2.31, 2 Cu at 2.48, 2 Cu at 2.50", "height_over_the_clean_slab's_outermost_atom_A": 1.1, "most_displaced_atom_of_the_slab": "Cu, by 0.14 Å", "adatom's_Bader_charge_e": 0.15, "adatom's_Hirshfeld_moment_muB": 2.05, "cell's_moment_muB": 2.07, "change_in_the_work_function_eV": -0.12, "atoms_around_the_adatom_A": "Co 0.00 0.00 0.00; Cu 0.03 0.00 -2.31; Cu -1.26 1.85 -1.07; Cu -1.26 -1.85 -1.07; Cu 1.32 -1.84 -1.06; Cu 1.32 1.84 -1.06; Cu -2.56 0.00 -2.15; Cu 2.63 0.00 -2.15; Cu -1.27 -1.85 -3.48; Cu -1.27 1.85 -3.48; Cu 1.34 1.85 -3.48; Cu 1.34 -1.85 -3.48"}, "saddle of the hop in the easiest direction": {"energy_over_the_lowest_site_eV": 0.322, "place": "a long bridge, in the trough", "nearest_neighbours_A": "1 Cu at 2.32, 1 Cu at 2.34, 2 Cu at 2.47", "height_over_the_clean_slab's_outermost_atom_A": 1.06, "most_displaced_atom_of_the_slab": "Cu, by 0.23 Å", "adatom's_Bader_charge_e": 0.17, "adatom's_Hirshfeld_moment_muB": 2.07, "cell's_moment_muB": 2.16, "change_in_the_work_function_eV": -0.15, "adatom's_rough_share_of_the_motion_along_the_path": 0.85, "atoms_around_the_adatom_A": "Co 0.00 0.00 0.00; Cu 0.00 2.05 -1.09; Cu 0.00 -2.08 -1.07; Cu 1.28 -0.02 -2.11; Cu -1.28 -0.02 -2.11; Cu 2.54 1.82 -1.03; Cu -2.54 1.82 -1.03; Cu 2.55 -1.85 -1.04; Cu -2.55 -1.85 -1.04; Cu 0.00 1.84 -3.46; Cu 0.00 -1.87 -3.45"}, "saddle of the hop in another direction": {"energy_over_the_lowest_site_eV": 1.411, "place": "a short bridge, on a row", "nearest_neighbours_A": "2 Cu at 2.30", "height_over_the_clean_slab's_outermost_atom_A": 1.72, "most_displaced_atom_of_the_slab": "Cu, by 0.18 Å", "adatom's_Bader_charge_e": 0.18, "adatom's_Hirshfeld_moment_muB": 2.19, "cell's_moment_muB": 2.23, "change_in_the_work_function_eV": -0.31, "adatom's_rough_share_of_the_motion_along_the_path": 0.94, "atoms_around_the_adatom_A": "Co 0.00 0.00 0.00; Cu 1.45 0.00 -1.78; Cu -1.47 0.00 -1.77; Cu -0.01 -1.79 -2.74; Cu -0.01 1.80 -2.74; Cu 1.29 -3.66 -1.71; Cu 1.29 3.66 -1.71; Cu -1.31 -3.66 -1.71; Cu -1.31 3.66 -1.71; Cu 2.62 -1.86 -2.82; Cu 2.62 1.86 -2.82; Cu 3.92 0.00 -1.72; Cu -2.63 -1.86 -2.82; Cu -2.63 1.86 -2.82"}, "saddle of the exchange": {"energy_over_the_lowest_site_eV": 0.367, "nearest_neighbours_A": "1 Cu at 2.34, 1 Cu at 2.35, 2 Cu at 2.46, 1 Cu at 2.67", "height_over_the_clean_slab's_outermost_atom_A": 0.81, "most_displaced_atom_of_the_slab": "Cu, by 0.91 Å, with its neighbours 1 Cu at 2.33, 1 Cu at 2.35, 1 Co at 2.35, 1 Cu at 2.58, 1 Cu at 2.60, 1 Cu at 2.73, 1 Cu at 2.74 Å", "adatom's_Bader_charge_e": 0.16, "adatom's_Hirshfeld_moment_muB": 2.07, "cell's_moment_muB": 2.13, "change_in_the_work_function_eV": -0.06, "adatom's_rough_share_of_the_motion_along_the_path": 0.44, "atoms_around_the_adatom_A": "Co 0.00 0.00 0.00; Cu 1.10 0.47 -2.01; Cu -0.29 -2.28 -0.46; Cu -0.25 2.31 -0.80; Cu -1.53 0.41 -1.88; Cu 2.13 -1.40 -0.78; Cu -2.71 -1.46 -0.78; Cu 2.32 2.22 -0.79; Cu -0.23 -1.47 -3.07; Cu -2.82 2.24 -0.80; Cu -0.24 2.26 -3.20; Cu 1.14 -3.35 -1.99; Cu 3.65 0.38 -1.88"}, "end of the exchange": {"nearest_neighbours_A": "1 Cu at 2.45, 1 Cu at 2.49, 2 Cu at 2.52, 1 Cu at 2.54, 1 Cu at 2.58, 1 Cu at 2.59, 1 Cu at 2.62", "height_over_the_clean_slab's_outermost_atom_A": 0.08, "most_displaced_atom_of_the_slab": "Cu, by 2.54 Å, with its neighbours 1 Cu at 2.30, 1 Cu at 2.46, 1 Cu at 2.47, 1 Cu at 2.48, 1 Co at 2.49 Å", "place": "in the place of the atom that it pushed out", "adatom's_Bader_charge_e": 0.19, "adatom's_Hirshfeld_moment_muB": 2.01, "cell's_moment_muB": 2.14, "change_in_the_work_function_eV": -0.07, "atoms_around_the_adatom_A": "Co 0.00 0.00 0.00; Cu 0.03 0.02 -2.45; Cu -1.35 -1.84 1.01; Cu 1.32 -1.82 -1.14; Cu -1.29 1.84 -1.15; Cu 1.31 1.84 -1.16; Cu -1.30 -1.82 -1.29; Cu -2.59 0.01 -0.06; Cu 2.62 0.02 -0.08; Cu -2.58 0.03 -2.46; Cu 2.61 0.01 -2.45; Cu -0.01 -3.64 -0.05; Cu 0.01 3.67 -0.08"}}, "clean_surface": {"work_function_eV": {"r²SCAN+rVV10": 4.5, "PBEsol": 4.54, "RPBE": 4.24}, "top_layer's_d_band_centre_from_the_Fermi_level_eV": {"r²SCAN+rVV10": {"Cu": -2.35}}}, "free_atom": {"moment_muB": {"r²SCAN+rVV10": 3.0, "PBEsol": 3.0, "RPBE": 3.0}}, "notes_on_the_results": {"doubts": ["The search met a structure in which the atom has gone beneath the surface, or displaced or reacted with its atoms, and which is 0.07 eV lower in r²SCAN+rVV10. So any barriers are those of a metastable adatom. In r²SCAN+rVV10 that structure is the exchange's end."]}, "run_times": ["r²SCAN+rVV10 relaxation of a bulk metal in the DFT code (1 atoms): 8 s on 8 vCPUs (AMD EPYC).", "r²SCAN+rVV10 relaxation of a clean slab (84 atoms): 434 s on 16 vCPUs (AMD EPYC).", "search for sites and paths on the learned potential PET-OMat-S v1.0.0 (85 atoms): 70 s on 8 vCPUs (Intel Xeon).", "r²SCAN+rVV10 single points that steer the search in the DFT code, 4 runs (85 atoms): 28 to 51 s each on one H100.", "search for sites and paths on the learned potential PET-OMat-S v1.0.0, corrected to the DFT points so far, 3 runs (85 atoms): 113 to 331 s each on 8 vCPUs (AMD EPYC, Intel Xeon).", "r²SCAN+rVV10 points that settle a minimum, and its search for lower states, in the DFT code, 2 runs (85 atoms): 76 to 81 s each on one H100.", "r²SCAN+rVV10 points that settle a saddle, and its search for lower states, in the DFT code, 4 runs (85 atoms): 60 to 122 s each on one H100.", "r²SCAN+rVV10 single point of a clean slab, with the search for lower states, in the DFT code (84 atoms): 32 s on one H100.", "r²SCAN+rVV10 states of a free atom in the DFT code (1 atoms): 152 s on 8 vCPUs (AMD EPYC).", "r²SCAN+rVV10 single points for the adatom's vibrations in the DFT code, 3 runs (85 atoms): 88 to 103 s each on one H100.", "PBEsol relaxation of a bulk metal in the DFT code (1 atoms): 7 s on 8 vCPUs (AMD EPYC).", "PBEsol relaxation of a clean slab, 2 runs (84 atoms): 41 to 439 s each on 16 vCPUs (AMD EPYC).", "PBEsol single point of a clean slab, with the search for lower states, in the DFT code (84 atoms): 490 s on 16 vCPUs (AMD EPYC).", "PBEsol states of a free atom in the DFT code (1 atoms): 26 s on 8 vCPUs (AMD EPYC).", "PBEsol points that settle a minimum, and its search for lower states, in the DFT code (85 atoms): 33 s on one H100.", "PBEsol points that settle a saddle, and its search for lower states, in the DFT code, 4 runs (85 atoms): 42 to 103 s each on one H100.", "RPBE relaxation of a bulk metal in the DFT code (1 atoms): 6 s on 8 vCPUs (AMD EPYC).", "RPBE relaxation of a clean slab, 2 runs (84 atoms): 35 to 494 s each on 16 vCPUs (AMD EPYC).", "RPBE single point of a clean slab, with the search for lower states, in the DFT code (84 atoms): 509 s on 16 vCPUs (AMD EPYC).", "RPBE states of a free atom in the DFT code (1 atoms): 30 s on 8 vCPUs (AMD EPYC).", "RPBE points that settle a minimum, and its search for lower states, in the DFT code (85 atoms): 62 s on one H100.", "RPBE points that settle a saddle, and its search for lower states, in the DFT code, 4 runs (85 atoms): 47 to 253 s each on one H100."]}